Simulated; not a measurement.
{"formula": "Ni5Ga", "space_group": "C2/m", "property": "Bader charges", "method": {"name": "r²SCAN, with Bader's analysis of the density", "program": "our DFT code", "known_error": "In our tests on over 100 crystals, our DFT code's and VASP's mean charges of an element differed by 0.01 e in the median, and by about 0.3 e at most, in perchlorates, where our DFT code's match a calculation with all the electrons."}, "notes": ["Sites are numbered by element in the order of the structure's list, and are given only where an element's atoms differ by 0.05 e or more.", "A Bader charge is not an oxidation state: in a salt it's usually smaller, and in an alloy it also counts how the atoms share the space.", "Our own script averages the atoms' charges, and gives any maximum of the density on a bond between two like atoms of a non-metal or metalloid to those atoms.", "Electrons between the atoms, as in an electride, count as an atom's unless the density has a maximum there.", "The remaining notes are on the crystal's structure and ground state.", "r²SCAN can give a metal moments that are too large, or that the real one lacks, and can choose the wrong order."], "caution": "The crystal's structure or ground state is in some doubt; see the notes after the results.", "values": {"mean_charges_e": {"Ni": -0.09, "Ga": 0.43}, "charges_of_unlike_sites_e": {"Ni1": -0.08, "Ni2": -0.06, "Ni3": -0.12}, "mean_basin_volumes_Å3": {"Ni": 10.9, "Ga": 10.9}}, "structure": {"cell": {"a": 7.814, "b": 3.532, "c": 4.971, "beta": 107.62}, "sites": [["Ni", "2a", 0, 0, 0], ["Ni", "4i", 0.3326, 0, 0.1616], ["Ni", "4i", 0.3334, 0, 0.6698], ["Ga", "2c", 0, 0, 0.5]], "relaxed_in": "r²SCAN", "starting_structure": "a calculated one from the Alexandria database"}, "ground_state": {"method": "r²SCAN", "program": "our DFT code", "energy_above_hull_meV_per_atom": 30, "magnetic_order": "ferromagnetic"}, "notes_on_the_results": {"notes": ["The remaining notes are on the crystal's structure and ground state.", "Another structure of this formula, one from Alexandria in space group Cmmm, lies 13 meV per atom below the crystal."]}, "run_times": {"this_property": ["Our DFT code, r²SCAN single point with Bader charges (6 atoms, 1,568 k-points, spin-polarised): 68 s on 16 vCPUs (AMD EPYC)."]}}